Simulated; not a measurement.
{"material": "amorphous Ta₀.₉Be₀.₁O₂.₃₅ on GaN", "family": "amorphous insulators on GaN and silicon carbide", "design": {"channel": "GaN", "host": "Ta", "guest": "Be", "share": 0.1, "nitrogen": 0}, "what": "one cell of amorphous Ta₀.₉Be₀.₁O₂.₃₅", "formula": "Be3Ta26O68", "method": "Quenched from the melt with the learned potential PET-MAD, which also gave the vibrations, and relaxed with its cell in r²SCAN (our DFT code). The gap with vibrations is from one snapshot, so its difference from the gap at rest is noisy. A gap is at Γ. It passes over one filled level for every 20 anions, and up to as many empty ones that are spread over fewer than ten atoms. The optical permittivity is from r²SCAN in VASP.", "check_against_measurements": {"summary": "Barriers for holes were compared with 18 photoemission values from three groups, mostly of simple oxides on GaN. A change of insulator within one group's values was 0.63 eV off, against 1.03 eV for predicting no change, but among the metal oxides alone it was hardly better than predicting no change. Barriers for electrons failed the same check (1.6 eV off, no better than no change), and oxynitrides, the interface's own dipole and the other properties are unchecked.", "properties": {"barrier for holes": {"bar": "missed, with an error in a change of 0.63 eV, where 0.5 was allowed and predicting no change gives 1.03", "least_change_taken_as_resolved": "0.65 eV"}}, "failed": {"barrier for electrons": "an error in a change of 1.63 eV, against a bar of 0.50 and 1.60 for predicting no change"}}, "known_limit": "Against 12 measured cases on GaN and SiC, ten of this method's conduction edges were within about 0.8 eV, as often high as low. MgO's was about 3 eV too low, and that of an oxide of Al and Ti 1.5 eV too high. So a change in the barrier for electrons between insulators was no better than predicting none.", "caveats": ["By our own rule, a cell is partly crystallised if its cations' strongest Bragg peak is over half a perfect crystal's. Glassy ones have 0.15 to 0.4 of it, and some lie between.", "The hybrid's gaps of these glasses can miss those of real films by about 2 eV either way. Silica's is 9.9 eV against a measured 8.9 (Afanas'ev and Stesmans, 2000), and MgO's barriers on GaN are 2.3 eV for holes and 0.1 for electrons, against a measured 1.2 and 2.8 (Supardan and colleagues, 2019)."], "quench_ps": 13.8, "partly_crystallised": false, "density_g_cm3": 6.57, "optical_permittivity_zz": 3.912, "gap_ev": {"r2scan": 3.793, "hse06": 4.848, "dielectric_dependent_pbe0": 5.667, "dielectric_dependent_pbe0_with_vibrations": 5.047}, "cations": {"Be": {"anions_around": 3.0, "median_bond_angstrom": 1.542}, "Ta": {"anions_around": 5.577, "median_bond_angstrom": 1.961}}, "largest_force_left_ev_angstrom": 0.055, "structure_from_learned_potential": {"lattice_angstrom": [[11.412, 0.0, 0.0], [0.0, 11.412, 0.0], [0.0, 0.0, 11.412]], "sites_fractional": [["Ta", 0.1852, 0.6508, 0.6872], ["O", 0.9621, 0.4468, 0.3285], ["Ta", 0.8544, 0.3579, 0.6717], ["O", 0.7235, 0.9081, 0.6785], ["O", 0.3361, 0.5597, 0.6895], ["O", 0.5609, 0.09, 0.8411], ["Ta", 0.4155, 0.5007, 0.2568], ["Ta", 0.526, 0.7953, 0.1464], ["Ta", 0.099, 0.3368, 0.7593], ["Ta", 0.8895, 0.5872, 0.2825], ["Ta", 0.8009, 0.6793, 0.996], ["Ta", 0.9176, 0.6648, 0.569], ["Ta", 0.2407, 0.2162, 0.348], ["O", 0.795, 0.8108, 0.8981], ["O", 0.5812, 0.6872, 0.6566], ["O", 0.2325, 0.8121, 0.3342], ["O", 0.6829, 0.6277, 0.8701], ["O", 0.4195, 0.2168, 0.1278], ["Be", 0.9471, 0.0702, 0.3383], ["O", 0.3817, 0.7836, 0.0422], ["O", 0.0426, 0.6769, 0.314], ["O", 0.8763, 0.687, 0.1456], ["O", 0.903, 0.8282, 0.5148], ["O", 0.5766, 0.2488, 0.4391], ["O", 0.5629, 0.8568, 0.2939], ["O", 0.6287, 0.3373, 0.0043], ["Ta", 0.1975, 0.0639, 0.8461], ["O", 0.8212, 0.6899, 0.6928], ["O", 0.4952, 0.2616, 0.6751], ["Ta", 0.4087, 0.398, 0.7303], ["O", 0.1521, 0.3792, 0.9358], ["O", 0.4919, 0.4896, 0.8488], ["O", 0.9687, 0.1743, 0.26], ["O", 0.7439, 0.5121, 0.0307], ["O", 0.5494, 0.4016, 0.2344], ["Ta", 0.2439, 0.804, 0.9599], ["O", 0.504, 0.4715, 0.6082], ["O", 0.9389, 0.3823, 0.8151], ["O", 0.6679, 0.2187, 0.2117], ["O", 0.2521, 0.3474, 0.6907], ["Ta", 0.5317, 0.9467, 0.4372], ["O", 0.1127, 0.3021, 0.382], ["O", 0.1154, 0.9162, 0.8575], ["O", 0.2847, 0.0784, 0.7133], ["Ta", 0.3011, 0.2967, 0.0338], ["O", 0.9603, 0.9772, 0.6941], ["O", 0.3721, 0.3187, 0.3327], ["Be", 0.3381, 0.099, 0.5929], ["O", 0.1757, 0.6528, 0.9985], ["O", 0.4666, 0.0569, 0.5623], ["O", 0.2531, 0.5415, 0.3213], ["O", 0.1549, 0.8798, 0.0857], ["O", 0.3418, 0.443, 0.1162], ["O", 0.6715, 0.0167, 0.4947], ["O", 0.3302, 0.9545, 0.9062], ["O", 0.87, 0.3275, 0.1341], ["O", 0.3716, 0.3172, 0.8888], ["Ta", 0.5977, 0.1773, 0.5772], ["O", 0.2796, 0.6948, 0.5408], ["O", 0.8339, 0.6457, 0.4242], ["O", 0.0478, 0.7569, 0.6894], ["O", 0.5513, 0.8363, 0.8437], ["Ta", 0.716, 0.374, 0.1462], ["O", 0.9383, 0.6085, 0.9255], ["Ta", 0.1496, 0.9239, 0.243], ["Ta", 0.0738, 0.5272, 0.972], ["O", 0.8677, 0.4946, 0.5896], ["O", 0.46, 0.5757, 0.4139], ["Ta", 0.8512, 0.9679, 0.5756], ["O", 0.2696, 0.149, 0.4902], ["O", 0.7548, 0.223, 0.6208], ["Ta", 0.6449, 0.4617, 0.894], ["O", 0.1745, 0.2832, 0.1686], ["Ta", 0.6845, 0.7713, 0.7604], ["O", 0.6583, 0.7372, 0.0856], ["Ta", 0.4987, 0.9714, 0.9155], ["O", 0.009, 0.3042, 0.6239], ["O", 0.4726, 0.0702, 0.3264], ["Ta", 0.0196, 0.3235, 0.2281], ["O", 0.2221, 0.0656, 0.2632], ["O", 0.0819, 0.6071, 0.5344], ["O", 0.4761, 0.814, 0.5065], ["O", 0.0857, 0.1808, 0.8103], ["O", 0.2367, 0.1445, 0.9839], ["O", 0.2571, 0.7453, 0.8017], ["Ta", 0.5146, 0.221, 0.267], ["O", 0.5401, 0.9521, 0.0746], ["O", 0.7511, 0.5016, 0.2506], ["O", 0.0025, 0.9499, 0.2931], ["Ta", 0.1803, 0.6614, 0.3959], ["Ta", 0.4524, 0.6275, 0.5678], ["Be", 0.0313, 0.8787, 0.7521], ["O", 0.7154, 0.3975, 0.7659], ["O", 0.1157, 0.527, 0.7721], ["O", 0.9005, 0.0713, 0.4622], ["O", 0.0354, 0.4806, 0.1195], ["O", 0.4646, 0.6417, 0.1939]]}, "structure_after_r2scan": {"lattice_angstrom": [[11.63, -0.697, -0.054], [-0.697, 11.268, 0.063], [-0.054, 0.063, 11.268]], "sites_fractional": [["Ta", 0.2037, 0.6419, 0.6825], ["O", 0.9865, 0.4732, 0.3133], ["Ta", 0.848, 0.3549, 0.6892], ["O", 0.7731, 0.916, 0.6605], ["O", 0.3432, 0.5553, 0.6936], ["O", 0.5641, 0.0846, 0.7715], ["Ta", 0.418, 0.5134, 0.2466], ["Ta", 0.5441, 0.8176, 0.1278], ["Ta", 0.0965, 0.3165, 0.7695], ["Ta", 0.902, 0.6004, 0.2851], ["Ta", 0.8071, 0.6964, 0.0004], ["Ta", 0.9357, 0.6605, 0.5813], ["Ta", 0.2157, 0.2189, 0.3492], ["O", 0.8226, 0.823, 0.8875], ["O", 0.601, 0.691, 0.6452], ["O", 0.2481, 0.8416, 0.3662], ["O", 0.6845, 0.6428, 0.8723], ["O", 0.3947, 0.2243, 0.1377], ["Be", 0.9448, 0.0539, 0.3247], ["O", 0.3995, 0.7837, 0.0283], ["O", 0.0664, 0.7177, 0.3009], ["O", 0.8922, 0.6983, 0.1464], ["O", 0.9611, 0.8324, 0.5255], ["O", 0.5437, 0.2491, 0.456], ["O", 0.5459, 0.8868, 0.2755], ["O", 0.6295, 0.334, 0.0084], ["Ta", 0.1803, 0.0454, 0.8476], ["O", 0.8248, 0.6914, 0.6853], ["O", 0.4609, 0.2521, 0.6772], ["Ta", 0.3985, 0.3881, 0.7313], ["O", 0.1508, 0.369, 0.9313], ["O", 0.4972, 0.4808, 0.8487], ["O", 0.9474, 0.166, 0.2481], ["O", 0.719, 0.5358, 0.0512], ["O", 0.5418, 0.4155, 0.2348], ["Ta", 0.2512, 0.7932, 0.9653], ["O", 0.5014, 0.4686, 0.6113], ["O", 0.9484, 0.3825, 0.8364], ["O", 0.6383, 0.2277, 0.2319], ["O", 0.2377, 0.3354, 0.6879], ["Ta", 0.4992, 0.9511, 0.4323], ["O", 0.0937, 0.3027, 0.3814], ["O", 0.1201, 0.8788, 0.8883], ["O", 0.2641, 0.078, 0.7148], ["Ta", 0.2852, 0.2912, 0.0372], ["O", 0.0305, 0.9654, 0.7172], ["O", 0.3527, 0.3299, 0.3354], ["Be", 0.3131, 0.0967, 0.5903], ["O", 0.1668, 0.6392, 0.9791], ["O", 0.4253, 0.0401, 0.5584], ["O", 0.2651, 0.5736, 0.2996], ["O", 0.1853, 0.8588, 0.106], ["O", 0.3399, 0.4468, 0.1091], ["O", 0.63, 0.0348, 0.4978], ["O", 0.3366, 0.9552, 0.8938], ["O", 0.8474, 0.334, 0.1561], ["O", 0.3584, 0.3096, 0.8903], ["Ta", 0.5708, 0.1663, 0.5952], ["O", 0.2985, 0.6817, 0.5362], ["O", 0.8602, 0.6567, 0.4307], ["O", 0.058, 0.7292, 0.7044], ["O", 0.5675, 0.842, 0.8174], ["Ta", 0.7021, 0.3786, 0.1612], ["O", 0.9254, 0.6072, 0.9306], ["Ta", 0.133, 0.9017, 0.2549], ["Ta", 0.0482, 0.509, 0.945], ["O", 0.8857, 0.4879, 0.5972], ["O", 0.4637, 0.5716, 0.4101], ["Ta", 0.9193, 0.965, 0.5925], ["O", 0.2458, 0.155, 0.4937], ["O", 0.7263, 0.2409, 0.6302], ["Ta", 0.6431, 0.4677, 0.9039], ["O", 0.1576, 0.2809, 0.1686], ["Ta", 0.7037, 0.7771, 0.7534], ["O", 0.6858, 0.7777, 0.0861], ["Ta", 0.5019, 0.9706, 0.8759], ["O", 0.978, 0.2755, 0.6486], ["O", 0.4358, 0.0721, 0.3234], ["Ta", 0.0093, 0.323, 0.2267], ["O", 0.1925, 0.0622, 0.2739], ["O", 0.0937, 0.6161, 0.5254], ["O", 0.4858, 0.8028, 0.5007], ["O", 0.0744, 0.1612, 0.8264], ["O", 0.2224, 0.126, 0.9879], ["O", 0.2704, 0.7472, 0.7949], ["Ta", 0.4873, 0.2314, 0.2864], ["O", 0.5605, 0.9704, 0.0299], ["O", 0.761, 0.5062, 0.2704], ["O", 0.9849, 0.9371, 0.2744], ["Ta", 0.1961, 0.6757, 0.3919], ["Ta", 0.4623, 0.6226, 0.5648], ["Be", 0.0507, 0.8429, 0.7743], ["O", 0.7325, 0.4149, 0.7877], ["O", 0.121, 0.5126, 0.7617], ["O", 0.9294, 0.0633, 0.4625], ["O", 0.028, 0.4515, 0.0936], ["O", 0.4895, 0.6536, 0.1802]]}, "run_times": ["r²SCAN and HSE06 on the channel's crystal in our DFT code (4 atoms): 11 s on 16 vCPUs (Intel Xeon).", "melt, quench and vibrations of the glass with PET-MAD, 6 runs (97 atoms): 1,395 to 1,918 s each on 4 vCPUs (AMD EPYC).", "r²SCAN relaxation of the glass in our DFT code, 6 runs (97 atoms): 263 to 558 s each on 16 vCPUs (AMD EPYC, Intel Xeon).", "levels of the glass in our DFT code, once with HSE06 and twice with dielectric-dependent PBE0, 6 runs (97 atoms): 185 to 330 s each on 16 vCPUs (AMD EPYC).", "melt and quench of the insulator on the channel with PET-MAD, 10 runs (281 atoms): 1,075 to 1,841 s each on 16 vCPUs (AMD EPYC).", "r²SCAN relaxation of the stack in our DFT code, 10 runs (371 atoms): 356 to 1,646 s each on 16 vCPUs (Intel Xeon)."]}